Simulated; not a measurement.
{"formula": "Tb2Au2Sn", "space_group": "P4/mbm", "property": "Mössbauer parameters", "of": {"nucleus": "119Sn"}, "method": {"name": "r²SCAN", "program": "our DFT code", "known_error": "In our tests its isomer shifts missed 27 measured ones by 0.12 mm/s on average, and its splittings were typically a quarter off, and too large for tin(II)."}, "notes": ["The parameters are for atoms at rest. Velocities are for the γ ray of 23.87 keV. The splitting has the sign of eQVzz, for the excited level's tabulated quadrupole moment Q of −132 mb (Stone, IAEA, INDC(NDS)-0833, 2021).", "The isomer shift is against CaSnO₃ or SnO₂, from the density at the nucleus by a straight line that is fitted to the measured shifts of 27 sites. How well it ranks similar crystals hasn't been tested. Any hyperfine field from the 4f moments of Tb is left out.", "Spin–orbit coupling is left out, which can move the gradients at and beside Au and Sn. In our tests it moved some heavy elements' by next to nothing, and Bi's in Bi₂Se₃ by over half.", "The remaining notes are on the crystal's structure and ground state.", "Tb is calculated as trivalent, with its 4f electrons held in the core, so their moment and levels are left out. Its PAW file is pslibrary's, regenerated with an added f projector that was set by agreement with VASP.", "The ground state's values with spin–orbit coupling are our DFT code's without it, plus the changes that VASP finds in r²SCAN, since our DFT code can't add it with our PAW files that hold 4f electrons in the core."], "values": {"sites": {"Sn": {"isomer_shift_mm_per_s": 1.97, "quadrupole_splitting_mm_per_s": -0.22, "Vzz_1e21_V_per_m2": 2.68, "asymmetry": 0, "Vzz_axis": "along c"}}}, "structure": {"cell": {"a": 7.87, "c": 3.787}, "sites": [["Tb", "4g", 0.1706, 0.6706, 0], ["Au", "4h", 0.3727, 0.8727, 0.5], ["Sn", "2b", 0, 0, 0.5]], "relaxed_in": "r²SCAN", "starting_structure": "a calculated one from the Materials Project"}, "ground_state": {"method": "r²SCAN", "program": "our DFT code", "energy_above_hull_meV_per_atom": 41, "magnetic_order_without_4f_moments": "none"}, "notes_on_the_results": {"notes": ["By Löwdin's projections, Sn's valence shell holds 1.50 s and 3.04 p electrons, of which the p orbital along the axis of Vzz holds 0.95 electrons, and the two across it 1.04 each on average. These counts move charge from anions to cations, so they compare only between sites with like neighbours, and to about 0.03 electron. In our tests an imbalance of under 0.2 electron followed the gradient poorly. In a few test crystals an s electron was worth about +3.6 mm/s of shift, and a p electron −0.4."]}, "run_times": {"this_property": ["Our DFT code, r²SCAN single point with electric field gradients (10 atoms, 1,782 k-points): 18 s on 16 vCPUs (AMD EPYC).", "Our DFT code, r²SCAN single point with electric field gradients (10 atoms, 792 k-points): 32 s on 4 vCPUs (AMD EPYC).", "Our DFT code, r²SCAN single point (10 atoms, 400 k-points): 31 s on 4 vCPUs (AMD EPYC).", "Together these used 9.0 vCPU-minutes."]}}